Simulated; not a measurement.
{"step": "Ti(NH)Cl3* → TiNCl3* + H*", "face": "TiN(100)", "about": "Part of a network of reactions for the thermal atomic layer deposition of TiN on itself. The slab was cut from the crystal at rev-vdW-DF2's lattice (a = 4.230 Å), and is 6.4 Å thick, with its lowest 50% of atoms held and N and Ti outermost. In rev-vdW-DF2 it had the lowest surface energy of 6 endings with the film's own formula, of 6 low-index faces that aren't polar, each in its smallest cell. In rev-vdW-DF2's tests of this slab with Cl, CO and an adatom, a finer k-mesh than the energies' moved an energy of adsorption by up to 0.03 eV (1.4%), a wider cell (where the site was the same) by 0.010 eV (0.5%), and more held layers by 0.12 eV (6.2%), where the percentages are of those energies' mean size. Its low work function can bring the program's warning of density in the vacuum, but 7.5 Å more vacuum moved the energies of NH₃, NH₂ and Br by under 0.001 eV (0.1% of their binding). Vibrations are taken on a rigid slab, so by the reduced mass the stretch of a bond to one of its N, other than H's, can be a quarter or more too low.", "method": "Plane-wave PAW DFT in our DFT code. rev-vdW-DF2 made the structures and vibrations, from starts that learned potentials proposed, and r²SCAN+rVV10, optB88-vdW and RPBE are single points on those structures. optB88-vdW is close kin to rev-vdW-DF2, so their agreement shows little, and RPBE has no dispersion, so it binds large fragments too weakly. A star marks what is adsorbed. Each fragment is alone in its cell on a clean face, where a film that grows is crowded and rough. Energies are electronic, with no zero-point energy unless they say so. The slab is Ti48N48, with its lowest 48 atoms held, in a cell of 1.07 nm² by 25 Å, with a dipole correction. Its k-mesh is 2×2 shifted for structures and 3×3 for energies, which are extrapolated from a Gaussian smearing of 0.2 eV. Each energy had a search for lower electronic states. rev-vdW-DF2's also tested for a magnet, and the other methods have spin only where it found one. Wavenumbers are with the slab held still, so by the reduced mass the stretch of a bond to one of its atoms is too low, by up to about half where that atom is much the lighter. Reactants and products are each at their lowest found, and apart, from runs that aren't among those timed here. Atoms count as bonded within 1.22 times the sum of their covalent radii plus 0.1 Å, and hollows of different stacking aren't told apart.", "search": "The learned potential PET-MAD began 18 scans and 40 guesses with the bonds half made, and refined the lowest, which it also tried at 24 other places. Another learned potential climbed from 32 copies of the lowest tops. DFT tried 1 of the lowest paths, and a lower one may exist. Moves between sites and conformers are taken to be faster than the step. One calculator jumped between all these structures, which is the likely cause of any warning on its trajectory's energy.", "known_errors": ["Against 15 barriers of small molecules on Ru, Rh, Ir and NiAl, derived from measurements (three are those of functionals that match molecular beams, one of them RPBE), the mean absolute error was 0.41 eV (46% of the mean size) in rev-vdW-DF2, 0.50 (55%) in r²SCAN+rVV10, 0.35 (39%) in optB88-vdW and 0.16 (18%) in RPBE. On average rev-vdW-DF2 put the 7 from the gas 0.56 eV (77%) too low, the 5 splittings on the surface 0.29 eV (31%) too low and the 3 recombinations 0.28 eV (22%) too high. In rev-vdW-DF2, 29 differences between them of over 0.2 eV (0.87 on average) were 58% off, and 86% had the right sign. So rev-vdW-DF2 missed our pass mark (0.2 eV and 25%, with differences under 50% off and 85% right in sign). RPBE met it. Trends between faces are barely tested. No measured case had a halogen, a precursor or a large ligand, or was on Mo or a silicide.", "In all 26 whole reactions that were checked against tabulated enthalpies (of metal halides, carbonyls and RuO₄), all four methods put the way from the gaseous precursor to the film too far uphill, by a mean 1.6 to 1.9 eV a molecule (47% to 57% of the mean size). Their spread doesn't show this error, and how it's shared among the steps is unknown.", "A random 162 steps were searched again on PET-MAD alone, about three times as hard and from another seed. In rev-vdW-DF2 its top was over 0.1 eV lower (about 14% of a typical barrier) in 24, and that much higher in 11. Only 10 of the lower ones were converged saddles that lead to the products, and those were at most 0.5 eV lower.", "As a test of the program alone, VASP made r²SCAN+rVV10 single points on the same structures for 1099 steps of smaller fragments without spin. Its barriers differed from our DFT code's by a mean 0.004 eV (0.6% of their mean size), and by at most 0.03."], "outcome": "The top is a saddle that was converged on DFT's forces, with a negative curvature along its mode. DFT relaxations from its two sides gave the structures before and after it. Those could stop at 0.05 eV/Å, so either may be a shelf and no true minimum.", "top_above_the_reactants_eV": {"rev-vdW-DF2": 1.54, "r²SCAN+rVV10": 1.57, "optB88-vdW": 1.61, "RPBE": 1.63, "range": "0.09 eV, 6% of their mean size (0.07 eV without RPBE)"}, "reaction_energy_eV": {"rev-vdW-DF2": 1.02, "r²SCAN+rVV10": 0.87, "optB88-vdW": 0.92, "RPBE": 0.95, "range": "0.15 eV, 16% of their mean size (0.15 eV without RPBE)", "signs": "agree"}, "rates": {"about": "By transition-state theory, at kT/h over the highest in free energy of the top and the two sides, with no tunnelling, diffusion or count of equivalent paths. Where two fragments meet, a constant is per site, and is to be multiplied by both coverages. The adsorbate's atoms vibrate harmonically on a rigid slab, with imaginary modes and those under 50 cm⁻¹ raised to that, which understates the entropy of what is loosely bound.", "°C": [200, 300, 400], "forward": {"rev-vdW-DF2_zero_point_change_to_the_top_eV": -0.11, "rev-vdW-DF2_prefactor_over_the_top_at_300_°C_per_s": "3.3e+12", "log10_rate_constant_per_s": {"rev-vdW-DF2": [-2.7, -0.1, 1.8], "r²SCAN+rVV10": [-3.1, -0.4, 1.5], "optB88-vdW": [-3.5, -0.7, 1.3], "RPBE": [-3.7, -0.9, 1.1], "range": [1.0, 0.8, 0.7], "range_without_RPBE": [0.8, 0.6, 0.5]}}, "backward": {"rev-vdW-DF2_zero_point_change_to_the_top_eV": 0.0, "rev-vdW-DF2_prefactor_over_the_top_at_300_°C_per_s": "5.3e+12", "log10_rate_constant_per_s": {"rev-vdW-DF2": [7.2, 8.2, 8.9], "r²SCAN+rVV10": [5.2, 6.5, 7.5], "optB88-vdW": [5.4, 6.7, 7.6], "RPBE": [5.5, 6.8, 7.6], "range": [2.0, 1.7, 1.4], "range_without_RPBE": [2.0, 1.7, 1.4]}}}, "in_rev-vdW-DF2": {"apart": {"Ti(NH)Cl3*": "Ti to 1 N and 4 Ti; Cl to 1 Ti (×3); N to 1 Ti", "TiNCl3*": "Ti to 1 N and 4 Ti; Cl to 1 Ti (×3); N to 1 Ti", "H*": "H to 1 Ti"}, "along_the_path": {"before": {"eV_against_the_top_on_the_structures_mesh": -1.52, "parting_N5–H6_Å": 1.02, "bonded": "Ti to 1 N and 4 Ti; Cl to 1 Ti (×3); N to 1 Ti"}, "top": {"eV_against_the_top_on_the_structures_mesh": 0.0, "parting_N5–H6_Å": 1.39, "bonded": "Ti to 1 N and 4 Ti; Cl to 1 Ti (×3); N to 1 Ti; H to 1 N and 1 Ti"}, "after": {"eV_against_the_top_on_the_structures_mesh": -0.36, "parting_N5–H6_Å": 2.2, "bonded": "Ti to 1 N and 4 Ti; Cl to 1 Ti (×3); N to 1 Ti; H to 1 N"}}, "at_the_top": {"bonds_to_the_slab_Å": {"Ti1–N(s)": [1.97], "Ti1–Ti(s)": [2.84, 3.01, 3.08, 3.17], "Cl2–Ti(s)": [2.52], "Cl3–Ti(s)": [2.49], "Cl4–Ti(s)": [2.52], "N5–Ti(s)": [1.92], "H6–N(s)": [1.3], "H6–Ti(s)": [1.99]}, "own_bonds_Å": {"Ti1–Cl2": 2.42, "Ti1–Cl3": 2.57, "Ti1–Cl4": 2.39, "Ti1–N5": 1.8}, "bader_charge_e": -1.01, "bader_charges_e": {"Ti1": 1.8, "Cl2": -0.65, "Cl3": -0.69, "Cl4": -0.66, "N5": -1.23, "H6": 0.41}, "work_function_eV": {"clean": 3.17, "with_it": 4.6}, "d_band_centre_of_the_bonded_atoms_when_clean_eV": 0.79, "largest_move_of_a_slab_atom_Å": 0.29, "wavenumbers_cm-1": "1467i 86 106 121 155 164 180 187 204 238 243 334 337 357 558 732 986 1409", "structure_Å": "Ti1 0.00 0.00 2.04; Cl2 -0.13 2.38 2.46; Cl3 2.50 0.41 2.47; Cl4 0.51 -2.29 2.49; N5 -1.79 -0.07 1.91; H6 -2.16 1.04 1.16; Ti(s) -0.15 2.16 -0.05; Ti(s) -1.96 -0.61 0.08; Ti(s) 0.66 -2.19 -0.03; Ti(s) 2.38 0.39 -0.02; N(s) 0.22 -0.03 0.08; N(s) -2.32 1.67 0.04"}}, "run_times": ["a search for a fragment's poses with the learned potential PET-MAD (102 atoms): 626 s on 16 vCPUs (Intel Xeon).", "a search for a step's saddles with the learned potential PET-MAD (102 atoms): 1,226 s on 16 vCPUs (Intel Xeon).", "rev-vdW-DF2 search for a saddle and its ends in our DFT code, with the learned potential PET-MAD choosing the steps (102 atoms): 1,371 s on 16 vCPUs (Intel Xeon).", "rev-vdW-DF2 relaxation of a slab in our DFT code (96 atoms): 72 s on 16 vCPUs (Intel Xeon).", "rev-vdW-DF2 single point on a slab in our DFT code, with a search for lower electronic states, 3 runs (96 to 102 atoms): 53 to 339 s each on 16 vCPUs (AMD EPYC, Intel Xeon).", "r²SCAN+rVV10 single point on a slab in our DFT code, with a search for lower electronic states, 2 runs (96 to 102 atoms): 141 to 173 s each on 16 vCPUs (AMD EPYC).", "optB88-vdW single point on a slab in our DFT code, with a search for lower electronic states, 2 runs (96 to 102 atoms): 53 to 83 s each on 16 vCPUs (AMD EPYC, Intel Xeon).", "RPBE single point on a slab in our DFT code, with a search for lower electronic states, 2 runs (96 to 102 atoms): 70 to 125 s each on 16 vCPUs (Intel Xeon).", "searches for saddles and their ends with a learned potential, and not DFT (102 atoms): 9 s on one shared H100.", "rev-vdW-DF2 force constants of an adsorbate by finite differences in our DFT code (102 atoms): 956 s on 16 vCPUs (Intel Xeon)."]}